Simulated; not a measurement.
{"formula": "LiCrV2O7", "space_group": "C2", "property": "effective masses", "method": {"name": "r²SCAN+U without spin–orbit coupling or phonons, as the bare bands' conductivity masses, averaged over each edge's carriers at 300 K", "program": "The DFT code and BoltzTraP2 26.3.1"}, "notes": ["A carrier's mass is the harmonic mean over directions.", "The distance to the next band is the least at one k-point, among the states within 0.1 eV of the edge.", "A density-of-states mass is that of one band with both spins which would hold as many carriers.", "The moments are held in their order, which a real crystal may have lost at 300 K. Another order, even of nearly the same energy, can halve or double a heavy mass.", "These masses can depend strongly on the U, and with the same U two codes differed by a quarter in one of our tests. Real carriers in such a crystal may hop as small polarons, which are left out.", "Coordinates of k are in the reciprocal axes of the conventional cell.", "The remaining notes are on the crystal's structure and ground state.", "In our tests on oxides, the gap in r²SCAN with a U missed measured ones by 0.5 eV on average, and was about as often too wide as too narrow.", "r²SCAN+U can choose the wrong magnetic order, or give one to a crystal that really has none."], "caution": "Some of these results are doubtful; see the notes after them.", "values": {"electron_mass_mₑ": 2.3, "electron_masses_by_direction_mₑ": {"at 12° from [10−1]": 1.0, "at 9° from [101]": 6.2, "along b": 8.2}, "electron_density_of_states_mass_mₑ": 2.2, "effective_density_of_conduction_states_at_300_K_per_cm3": 8.1e+19, "conduction_bottom_at": "zone-boundary point k = (1, 0, −0.5)", "distance_to_the_next_conduction_band_of_its_spin_eV": 0.35, "distance_to_the_conduction_bottom_of_the_other_spin_eV": 0.23, "hole_mass_mₑ": 3.7, "hole_masses_by_direction_mₑ": {"at 19° from c": 2.5, "along b": 4.8, "at 19° from the normal to the bc plane": 5.0}, "hole_density_of_states_mass_mₑ": 2.3, "effective_density_of_valence_states_at_300_K_per_cm3": 9e+19, "valence_top_at": "zone-boundary point k = (1, 0, −0.5)", "distance_to_the_next_valence_band_of_its_spin_eV": 0.11, "distance_to_the_valence_top_of_the_other_spin_eV": 1.22}, "structure": {"cell": {"a": 6.917, "b": 8.048, "c": 4.798, "beta": 104.94}, "sites": [["Li", "2a", 0, 0, 0], ["Cr", "2a", 0, 0.3684, 0], ["V", "4c", 0.2089, 0.7234, 0.4111], ["O", "2b", 0, 0.8172, 0.5], ["O", "4c", 0.1094, 0.191, 0.275], ["O", "4c", 0.1383, 0.5378, 0.2674], ["O", "4c", 0.2382, 0.354, 0.8401]], "relaxed_in": "r²SCAN+U (U = 1 eV on Cr and 1 eV on V)", "starting_structure": "a calculated one from the Open Quantum Materials Database"}, "ground_state": {"method": "r²SCAN+U", "program": "dft", "energy_above_hull_meV_per_atom": 0, "magnetic_order": "ferromagnetic", "kind_of_order_is_decided_in_this_method": false}, "notes_on_the_results": {"notes": ["The gap of these bands, 1.90 eV, is well under HSE06's, 3.18, but HSE06 can overstate the gaps of such compounds, so either may be the nearer.", "The remaining notes are on the crystal's structure and ground state.", "The magnetic order is undecided, since the lowest states are too close to rank with confidence.", "The gap depends on the order: in r²SCAN+U and on the same k-points, another state, with opposed spins and no net moment, has a gap that is 0.38 eV wider."], "on_the_method": {"known_error": "We have no test on magnets or on bands as narrow as its holes', whose masses depend strongly on the functional and the U, and whose real carriers often hop as small polarons."}}, "run_times": {"this_property": ["r²SCAN+U single point with band energies, 5 runs (11 atoms, 288 k-points, spin-polarised): from 24 s (bands at 125 k-points) to 69 s (bands at 320 k-points) on 16 vCPUs (Intel Xeon), summing to 3.9 min.", "BoltzTraP2, band interpolation and Boltzmann transport (11 atoms, 7 bands, 638 irreducible k-points): 18 s on 4 vCPUs (AMD EPYC).", "Together these used 63 vCPU-minutes."]}}